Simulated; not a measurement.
{"formula": "C16H16CdN6O8", "space_group": "P-1", "property": "Seebeck coefficient against doping and temperature", "of": {"carriers": "electrons"}, "method": {"name": "Boltzmann equation at a constant relaxation time, on r²SCAN's bands with spin–orbit coupling and without rVV10", "program": "The DFT code and BoltzTraP2 26.3.1", "known_error": "In our only tests with gaps over 1 eV in r²SCAN, on three oxides and TiCoSb, whose gaps reach 2.2 eV, it fell short of all 14 measured coefficients, typically by a third. Our checks add no k-points between the lines that a note describes, so a value can occasionally be off by several times what they show, above all where many bands cross near an edge, as in a supercell."}, "notes": ["Each mass is that of one parabolic band with as many electrons and the same conductivity or Seebeck coefficient.", "The values without an axis are for grains of all orientations side by side. In so low a symmetry the axes are the conductivity's principal ones, which are found anew at each doping and temperature.", "While one sign of carrier conducts, the coefficient depends on how the relaxation time changes with energy, and not on its length. The second set of values has scattering in proportion to the density of states, which in doped crystals missed measurements by more, nearly always falling short, and sometimes had the wrong sign.", "The highest power factor is sought among the dopings of 10¹⁷ to 10²¹ per cm³ that give the coefficient the carriers' own sign, and leave the Fermi level within 0.5 eV of the gap.", "Doping only moves the Fermi level in the static crystal's bands, which is crude at 10²¹ per cm³. Phonon drag and polarons are left out, and whether the crystal can be so doped or so heated isn't calculated.", "The remaining notes are on the crystal's structure and ground state.", "The gap in r²SCAN+rVV10 is typically 20 to 30% too narrow, by our tests."], "caution": "Some of these results are doubtful; see the notes after them.", "structure": {"cell": {"a": 7.107, "b": 7.577, "c": 8.949, "alpha": 80.71, "beta": 80.33, "gamma": 64.88}, "sites": [["Cd", "1a", 0, 0, 0], ["C", "2i", 0.0873, 0.6775, 0.7682], ["C", "2i", 0.1607, 0.4947, 0.7148], ["C", "2i", 0.2473, 0.5431, 0.9877], ["C", "2i", 0.281, 0.3303, 0.8052], ["C", "2i", 0.3243, 0.3564, 0.9441], ["C", "2i", 0.3537, 0.1215, 0.7753], ["C", "2i", 0.4598, 0.8347, 0.4795], ["C", "2i", 0.4625, 0.1524, 0.3756], ["O", "2i", 0.0204, 0.1733, 0.6005], ["O", "2i", 0.1983, 0.8523, 0.2036], ["O", "2i", 0.2729, 0.5787, 0.349], ["O", "2i", 0.3076, 0.0112, 0.8806], ["N", "2i", 0.1282, 0.7018, 0.9023], ["N", "2i", 0.1487, 0.7508, 0.3195], ["N", "2i", 0.4712, 0.0529, 0.648], ["H", "2i", 0.0069, 0.1903, 0.2983], ["H", "2i", 0.1215, 0.4843, 0.6057], ["H", "2i", 0.2818, 0.5677, 0.0938], ["H", "2i", 0.2889, 0.8986, 0.4939], ["H", "2i", 0.2918, 0.2234, 0.3859], ["H", "2i", 0.4195, 0.2319, 0.0163], ["H", "2i", 0.4742, 0.7762, 0.7218], ["H", "2i", 0.483, 0.3173, 0.5425]], "relaxed_in": "r²SCAN+rVV10", "starting_structure": "a measured one from the Crystallography Open Database"}, "values": {"net_doping_per_cm3": [1e+18, 1e+19, 1e+20, 1e+21], "seebeck_coefficient_microvolt_per_K": {"300 K": [-732, -533, -334, -126], "600 K": [-751, -553, -353, -144], "900 K": [-761, -563, -364, -156]}, "seebeck_coefficient_with_scattering_by_density_of_states_microvolt_per_K": {"300 K": [-754, -556, -357, -149], "600 K": [-768, -569, -370, -159], "900 K": [-772, -574, -375, -166]}, "seebeck_coefficient_by_axis_microvolt_per_K": {"best conducting": {"300 K": [-734, -535, -336, -126], "600 K": [-750, -551, -352, -141], "900 K": [-758, -560, -361, -152]}, "second": {"300 K": [-731, -533, -334, -136], "600 K": [-767, -568, -369, -164], "900 K": [-781, -582, -383, -178]}, "third": {"300 K": [-702, -503, -304, -106], "600 K": [-748, -550, -351, -151], "900 K": [-770, -571, -372, -170]}}, "conductivity_over_relaxation_time_1e18_per_ohm_m_s": {"300 K": [0.0032, 0.032, 0.32, 2.9], "600 K": [0.0025, 0.025, 0.25, 2.3], "900 K": [0.002, 0.02, 0.2, 1.8]}, "conductivity_over_relaxation_time_by_axis_1e18_per_ohm_m_s": {"best conducting": {"300 K": [0.0082, 0.082, 0.82, 7.7], "600 K": [0.0065, 0.065, 0.65, 5.9], "900 K": [0.0052, 0.052, 0.51, 4.6]}, "second": {"300 K": [0.00086, 0.0086, 0.085, 0.77], "600 K": [0.00073, 0.0073, 0.072, 0.68], "900 K": [0.00064, 0.0064, 0.063, 0.6]}, "third": {"300 K": [0.00052, 0.0052, 0.051, 0.39], "600 K": [0.00036, 0.0036, 0.036, 0.32], "900 K": [0.0003, 0.003, 0.029, 0.27]}}, "fermi_level_above_the_conduction_band_bottom_eV": {"300 K": [-0.18, -0.12, -0.05, 0.02], "600 K": [-0.38, -0.26, -0.14, 0.0], "900 K": [-0.6, -0.42, -0.24, -0.04]}, "conductivity_mass_in_electron_masses": {"300 K": [8.8, 8.8, 8.9, 9.6], "600 K": [11, 11, 11, 12], "900 K": [14, 14, 14, 16]}, "seebeck_mass_in_electron_masses": {"300 K": [6.3, 6.3, 6.2, 4.8], "600 K": [3.7, 3.7, 3.6, 2.9], "900 K": [2.7, 2.6, 2.6, 2.1]}, "highest_power_factor_over_relaxation_time_1e10_W_per_m_K2_s": {"300 K": 5.6, "600 K": 5.3, "900 K": 4.8}, "doping_at_that_power_factor_per_cm3": {"300 K": 5e+20, "600 K": 6e+20, "900 K": 6e+20}, "seebeck_coefficient_at_that_power_factor_microvolt_per_K": {"300 K": -191, "600 K": -199, "900 K": -199}, "gap_of_these_bands_eV": 3.2}, "ground_state": {"method": "r²SCAN+rVV10", "program": "dft", "energy_above_hull_meV_per_atom": 371, "magnetic_order": "none"}, "notes_on_the_results": {"notes": ["The electrons are so heavy that they may hop rather than move in bands, which the calculation assumes.", "The bands have a gap of 3.20 eV, against a gap of 3.20 eV without spin–orbit coupling.", "Within 0.3 eV of their bottom, the conduction bands have minima at the zone-boundary point k = (0, 0, 0.5) (one valley) and at a point near k = (0.42, 0.2, 0.25) (2 valleys, 0.21 eV higher). Here k is in the reciprocal axes of the conventional cell. Valleys with a barrier of under 15 meV between them count as one. Where two bands cross, the interpolation can make the crossing look like a valley.", "The sums count the calculated bands' states within 1.2 eV of the band edges, with BoltzTraP2's limit on the Fermi function's argument (fd._FD_XMAX) set to 60. For the second set, our script finds the mean squared velocity at each energy in bins of 0.005 meV, on up to eight randomly shifted k-meshes.", "BoltzTraP2 interpolated the bands from 402 k-points that symmetry leaves distinct, and misses further points near the edges by about 1 meV. The crystal's lattice planes lie up to 8.8 Å apart, so each k-point near a band edge was put on a line of 16 across the zone, at right angles to those planes. As a check, the sums were repeated with lines of half as many, and with a Fourier series that is smoother from one line to the next, each time with other random shifts. That changes the given tables of Seebeck coefficients and conductivities by 1% or less, with a coefficient's size taken as at least 86 μV/K and at most 500."]}, "run_times": {"this_property": ["r²SCAN single point, 2 runs (47 atoms): 7 s (24 k-points) and 18 s (100 k-points) on 16 vCPUs (AMD EPYC).", "r²SCAN single point with band energies, 2 runs (47 atoms, 24 k-points): 14 s (bands at 45 k-points) and 25 s (bands at 91 k-points) on 16 vCPUs (AMD EPYC).", "r²SCAN+SOC single point with band energies, 2 runs (47 atoms, 24 k-points): 50 s (bands at 51 k-points) and 60 s (bands at 40 k-points) on 16 vCPUs (Intel Xeon).", "r²SCAN+SOC single point with band energies, 2 runs (47 atoms, 24 k-points): 96 s (bands at 178 k-points) and 1.9 min (bands at 179 k-points) on 16 vCPUs (Intel Xeon).", "BoltzTraP2, band interpolation and Boltzmann transport, 3 runs (47 atoms, 13 bands): from 7 s (202 irreducible k-points) to 12 s (402 irreducible k-points) on 4 vCPUs (AMD EPYC), summing to 30 s.", "BoltzTraP2, band interpolation and search for valleys (47 atoms, 13 bands, 51 irreducible k-points): 1 s on 4 vCPUs (AMD EPYC).", "Together these used 1.8 vCPU-hours."]}}